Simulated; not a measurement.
{"formula": "LaRhSn2", "space_group": "Cmcm", "property": "Bader charges", "method": {"name": "r²SCAN, with Bader's analysis of the density", "program": "our DFT code", "known_error": "In our tests on over 100 crystals, our DFT code's and VASP's mean charges of an element differed by 0.01 e in the median, and by about 0.3 e at most, in perchlorates, where our DFT code's match a calculation with all the electrons."}, "notes": ["A Bader charge is not an oxidation state: in a salt it's usually smaller, and in an alloy it also counts how the atoms share the space.", "Our own script averages the atoms' charges, and gives any maximum of the density on a bond between two like atoms of a non-metal or metalloid to those atoms.", "Electrons between the atoms, as in an electride, count as an atom's unless the density has a maximum there.", "The values leave out spin–orbit coupling.", "The remaining notes are on the crystal's structure and ground state.", "A crystal with this formula and space group has been made, but this one began from another, predicted structure, and needn't have the same arrangement of atoms."], "caution": "The crystal's structure or ground state is in some doubt; see the notes after the results.", "values": {"mean_charges_e": {"La": 1.44, "Rh": -1.1, "Sn": -0.17}, "mean_basin_volumes_Å3": {"La": 23.3, "Rh": 22.1, "Sn": 24.9}}, "structure": {"cell": {"a": 4.463, "b": 11.528, "c": 7.403}, "sites": [["La", "4c", 0, 0.0658, 0.25], ["Rh", "4c", 0, 0.801, 0.25], ["Sn", "8f", 0, 0.3485, 0.0447]], "relaxed_in": "r²SCAN", "starting_structure": "a calculated one from the Alexandria database"}, "ground_state": {"method": "r²SCAN", "program": "our DFT code", "energy_above_hull_meV_per_atom": 26, "magnetic_order": "none"}, "notes_on_the_results": {"notes": ["The remaining notes are on the crystal's structure and ground state.", "The crystal lies 26 meV per atom above another structure of this formula, one from the Materials Project in space group Cmcm too but with its atoms arranged differently."]}, "run_times": {"this_property": ["Our DFT code, r²SCAN single point with Bader charges (8 atoms, 540 k-points): 31 s on 4 vCPUs (Intel Xeon)."]}}